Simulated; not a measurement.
{"material": "amorphous Mg₀.₆Al₀.₄O₁.₂ on InGaP₂", "family": "amorphous insulators on silicon, germanium and other cubic channels", "design": {"channel": "InGaP2", "host": "Mg", "guest": "Al", "share": 0.4, "nitrogen": 0}, "what": "one periodic stack of amorphous Mg₀.₆Al₀.₄O₁.₂ and InGaP₂(001), with two interfaces", "formula": "Al30Ga24In24Mg45O102P40", "method": "A stack is periodic, with two abrupt interfaces on InGaP₂(001), and has no native oxide, interlayer, hydrogen or fixed charge. Both of the channel's faces end in Ga and In. The insulator has just enough extra anions to take the electrons of the faces' cut bonds. The channel is an unstrained, ordered cell of eight atoms, and not a random alloy. The insulator was melted and quenched between the faces by the learned potential PET-MAD, with every mass set to 25 u, under restraints that keep the channel whole, its back bonds free of anions, the anions apart and the film unpolarised. Then r²SCAN relaxed it for up to about eight steps at one k-point, with the channel's inner planes held, and lined up the two sides by the potentials at their atoms. The insulator's edges are medians over 6 cells of the glass alone, which PET-MAD quenched and r²SCAN relaxed. They are from PBE0 with 1/ε∞ of exact exchange, in one snapshot of PET-MAD's zero-point and 300 K vibrations. The channel's edges are HSE06's at r²SCAN's lattice, with the valence edge raised as spin–orbit coupling raises r²SCAN's. The code is our DFT code, but for the channel's lattice and spin–orbit shift and the glass's ε∞, which are VASP's.", "check_against_measurements": {"summary": "This method failed its check, against internal photoemission from one group on 12 channels and photoemission from seven groups on silicon. Between channels, a change in the insulator's conduction edge over the channel's valence edge was 0.68 eV off (root mean square), where 0.5 was allowed and predicting no change gives 0.70. A change of insulator was 0.69 eV off for electrons, against 0.64, and 0.87 for holes, against 0.92. Without silica, both were about twice as far off as predicting no change. Against internal photoemission, the conduction edges of insulators other than silica lay 0.5 eV too low on silicon, on average, and 0.5 eV too high on germanium. Barriers for holes were 0.7 eV too high on average, and Al₂O₃'s and HfO₂'s on silicon 0.9 to 2.3 eV too high. Nine of the alloy channels weren't compared, SiGe among them. The channel's gap, which the barrier for electrons subtracts, is unchecked, as are the density, the permittivity and the bonds.", "properties": {}}, "caveats": ["The potential feels no long-range field, and it sets where the ions near the interface end up, and so the interface's dipole. Melting eight pairs again in r²SCAN moved their mean barriers by up to 0.7 eV, and the standard errors leave that out.", "A stack has a gap if r²SCAN gives it over 0.3 eV at its one k-point. The others are averaged in, and the mean is unsound if they are the majority.", "By our own rule, a cell is partly crystallised if its cations' strongest Bragg peak is over half a perfect crystal's. Glassy ones have 0.15 to 0.4 of it, and some lie between.", "The hybrid's gaps of these glasses can miss those of real films by about 2 eV either way. Silica's is 9.9 eV against a measured 8.9 (Afanas'ev and Stesmans, 2000)."], "this_stack": {"electron_barrier_ev": 1.367, "hole_barrier_ev": 3.291, "r2scan_gap_at_one_k_point_ev": 2.057}, "mean_of_all_stacks": {"electron_barrier_ev": 1.667, "hole_barrier_ev": 2.991, "percent_with_a_gap": 100.0}, "partly_crystallised": false, "strongest_bragg_peak_of_the_cations": 0.214, "mean_atom_of_the_channel_faces": {"bonds_to_insulator_anions": 2.188, "bonds_to_insulator_cations": 0.625, "bonds_along_the_face": 0.0, "share_with_under_four_bonds": 0.0}, "largest_force_left_ev_angstrom": 0.043, "quench_ps": 14.4, "structure_from_learned_potential": {"lattice_angstrom": [[11.355, 0.0, 0.0], [0.0, 11.355, 0.0], [0.0, 0.0, 33.569]], "sites_fractional": [["Ga", 0.001, 0.0083, 0.415], ["In", 0.2352, 0.2151, 0.4332], ["Ga", 0.977, 0.4948, 0.4247], ["In", 0.2934, 0.8009, 0.4158], ["Ga", 0.5197, 0.0248, 0.4204], ["In", 0.7568, 0.2499, 0.4224], ["Ga", 0.5248, 0.5287, 0.429], ["In", 0.7628, 0.7751, 0.4223], ["P", 0.1181, 0.3741, 0.3894], ["P", 0.3847, 0.1375, 0.3824], ["P", 0.1204, 0.8798, 0.378], ["P", 0.4021, 0.6368, 0.3816], ["P", 0.6131, 0.3807, 0.3852], ["P", 0.8878, 0.1359, 0.3761], ["P", 0.6185, 0.8832, 0.3798], ["P", 0.8838, 0.6317, 0.3797], ["Ga", 0.0073, 0.2587, 0.3384], ["In", 0.2564, 0.0089, 0.3373], ["Ga", 0.0027, 0.7505, 0.3375], ["In", 0.2539, 0.5046, 0.3427], ["Ga", 0.5019, 0.259, 0.3397], ["In", 0.7541, 0.0046, 0.3369], ["Ga", 0.5071, 0.7546, 0.337], ["In", 0.7476, 0.5012, 0.3395], ["P", 0.1144, 0.125, 0.296], ["P", 0.3856, 0.375, 0.296], ["P", 0.1144, 0.625, 0.296], ["P", 0.3856, 0.875, 0.296], ["P", 0.6144, 0.125, 0.296], ["P", 0.8856, 0.375, 0.296], ["P", 0.6144, 0.625, 0.296], ["P", 0.8856, 0.875, 0.296], ["Ga", 0.0, 0.0, 0.2537], ["In", 0.25, 0.25, 0.2537], ["Ga", 0.0, 0.5, 0.2537], ["In", 0.25, 0.75, 0.2537], ["Ga", 0.5, 0.0, 0.2537], ["In", 0.75, 0.25, 0.2537], ["Ga", 0.5, 0.5, 0.2537], ["In", 0.75, 0.75, 0.2537], ["P", 0.1144, 0.375, 0.2114], ["P", 0.3856, 0.125, 0.2114], ["P", 0.1144, 0.875, 0.2114], ["P", 0.3856, 0.625, 0.2114], ["P", 0.6144, 0.375, 0.2114], ["P", 0.8856, 0.125, 0.2114], ["P", 0.6144, 0.875, 0.2114], ["P", 0.8856, 0.625, 0.2114], ["Ga", 0.0, 0.25, 0.1691], ["In", 0.25, 0.0, 0.1691], ["Ga", 0.0, 0.75, 0.1691], ["In", 0.25, 0.5, 0.1691], ["Ga", 0.5, 0.25, 0.1691], ["In", 0.75, 0.0, 0.1691], ["Ga", 0.5, 0.75, 0.1691], ["In", 0.75, 0.5, 0.1691], ["P", 0.1144, 0.125, 0.1268], ["P", 0.3856, 0.375, 0.1268], ["P", 0.1144, 0.625, 0.1268], ["P", 0.3856, 0.875, 0.1268], ["P", 0.6144, 0.125, 0.1268], ["P", 0.8856, 0.375, 0.1268], ["P", 0.6144, 0.625, 0.1268], ["P", 0.8856, 0.875, 0.1268], ["Ga", 0.9984, 0.0015, 0.0825], ["In", 0.2495, 0.2494, 0.0832], ["Ga", 0.9952, 0.5032, 0.0828], ["In", 0.2455, 0.7544, 0.0849], ["Ga", 0.503, 0.9964, 0.0889], ["In", 0.7499, 0.2532, 0.0805], ["Ga", 0.5013, 0.4981, 0.0862], ["In", 0.7579, 0.7436, 0.0829], ["P", 0.115, 0.3786, 0.0403], ["P", 0.3888, 0.1083, 0.0459], ["P", 0.1186, 0.8804, 0.0384], ["P", 0.3833, 0.6211, 0.0464], ["P", 0.6095, 0.3892, 0.0395], ["P", 0.8777, 0.1123, 0.0367], ["P", 0.6105, 0.8746, 0.0465], ["P", 0.8798, 0.6159, 0.0361], ["Ga", 0.9968, 0.2499, 0.0002], ["In", 0.2962, 0.9598, 0.9991], ["Ga", 0.0058, 0.7472, 0.9983], ["In", 0.2415, 0.5226, 0.0007], ["Ga", 0.5007, 0.2357, 0.0064], ["In", 0.6963, 0.0114, 0.9957], ["Ga", 0.4954, 0.7464, 0.0067], ["In", 0.6899, 0.5323, 0.9828], ["O", 0.0798, 0.5726, 0.5888], ["O", 0.9305, 0.2555, 0.6899], ["Al", 0.4738, 0.9452, 0.7457], ["O", 0.3249, 0.5017, 0.9469], ["Mg", 0.7419, 0.2793, 0.9519], ["O", 0.789, 0.4812, 0.682], ["O", 0.9754, 0.3653, 0.7646], ["O", 0.5578, 0.7972, 0.8561], ["O", 0.0121, 0.8597, 0.5126], ["O", 0.5089, 0.3379, 0.8762], ["O", 0.6888, 0.9116, 0.59], ["O", 0.123, 0.117, 0.5368], ["Mg", 0.9525, 0.8326, 0.9015], ["Al", 0.1971, 0.5722, 0.7133], ["Mg", 0.0437, 0.6353, 0.6417], ["O", 0.0284, 0.8921, 0.7997], ["O", 0.0342, 0.4712, 0.9066], ["O", 0.4093, 0.9234, 0.4468], ["O", 0.6797, 0.5207, 0.8633], ["O", 0.8912, 0.9162, 0.4421], ["Mg", 0.8051, 0.1047, 0.8786], ["Al", 0.2701, 0.5933, 0.8376], ["O", 0.8473, 0.4178, 0.4522], ["Mg", 0.0069, 0.1536, 0.4943], ["Mg", 0.7344, 0.0535, 0.7811], ["O", 0.3025, 0.2307, 0.4934], ["O", 0.4063, 0.4946, 0.4663], ["O", 0.4315, 0.0837, 0.7274], ["Al", 0.6589, 0.974, 0.5446], ["O", 0.3545, 0.8411, 0.894], ["O", 0.9851, 0.5958, 0.4666], ["Mg", 0.6488, 0.598, 0.6847], ["Al", 0.3288, 0.6196, 0.4863], ["O", 0.3188, 0.1302, 0.5827], ["O", 0.7811, 0.7596, 0.4876], ["Mg", 0.2022, 0.4429, 0.9123], ["Al", 0.2809, 0.1197, 0.5302], ["O", 0.9208, 0.8455, 0.9628], ["Mg", 0.0513, 0.025, 0.8444], ["O", 0.6173, 0.9396, 0.7638], ["Al", 0.0642, 0.5769, 0.8718], ["O", 0.9492, 0.0132, 0.8932], ["Al", 0.4235, 0.4211, 0.6889], ["Mg", 0.3471, 0.3912, 0.5124], ["Mg", 0.388, 0.7183, 0.755], ["Mg", 0.459, 0.0267, 0.5929], ["O", 0.6231, 0.4085, 0.9403], ["O", 0.4508, 0.3859, 0.5604], ["O", 0.1039, 0.1608, 0.9684], ["Al", 0.9244, 0.2234, 0.6381], ["Al", 0.7015, 0.0066, 0.6327], ["O", 0.9665, 0.7618, 0.6742], ["O", 0.6292, 0.6432, 0.5559], ["O", 0.159, 0.9542, 0.6032], ["O", 0.0966, 0.0993, 0.4485], ["O", 0.3956, 0.2997, 0.7189], ["O", 0.5436, 0.6367, 0.7761], ["Mg", 0.5091, 0.8385, 0.9216], ["O", 0.6468, 0.9212, 0.9457], ["Mg", 0.8359, 0.1117, 0.7069], ["O", 0.9848, 0.3104, 0.5329], ["O", 0.208, 0.3435, 0.5749], ["Mg", 0.597, 0.2907, 0.5631], ["O", 0.1299, 0.9514, 0.7306], ["Al", 0.2499, 0.9507, 0.9023], ["O", 0.2886, 0.7204, 0.8111], ["Mg", 0.1257, 0.815, 0.6929], ["O", 0.5533, 0.4778, 0.7096], ["O", 0.3784, 0.2652, 0.9706], ["Mg", 0.4431, 0.379, 0.9308], ["O", 0.8718, 0.9397, 0.7221], ["O", 0.3229, 0.2906, 0.816], ["O", 0.7462, 0.4809, 0.7599], ["O", 0.2632, 0.11, 0.6643], ["Mg", 0.9494, 0.4988, 0.9545], ["O", 0.5527, 0.051, 0.644], ["O", 0.1149, 0.6437, 0.9725], ["Al", 0.845, 0.3462, 0.5027], ["O", 0.6433, 0.6131, 0.4542], ["Mg", 0.0646, 0.3544, 0.7094], ["O", 0.6678, 0.4329, 0.5975], ["O", 0.2226, 0.7603, 0.5636], ["O", 0.3825, 0.8141, 0.9725], ["Al", 0.4438, 0.3738, 0.8306], ["O", 0.0685, 0.1883, 0.826], ["Al", 0.7053, 0.8562, 0.8482], ["Al", 0.1994, 0.0954, 0.6184], ["O", 0.4016, 0.8676, 0.6178], ["Mg", 0.8132, 0.5825, 0.4774], ["Mg", 0.3953, 0.8449, 0.8364], ["O", 0.7505, 0.2608, 0.8935], ["O", 0.7347, 0.008, 0.8379], ["O", 0.8148, 0.1084, 0.6436], ["O", 0.8154, 0.5999, 0.6068], ["Al", 0.8708, 0.8881, 0.494], ["Mg", 0.2805, 0.3214, 0.7618], ["Mg", 0.2237, 0.203, 0.8522], ["Mg", 0.5155, 0.5467, 0.5897], ["O", 0.4125, 0.3432, 0.6425], ["O", 0.2239, 0.709, 0.463], ["O", 0.2917, 0.0448, 0.9424], ["Al", 0.253, 0.8339, 0.6091], ["O", 0.5622, 0.8946, 0.5157], ["O", 0.1497, 0.2197, 0.743], ["Mg", 0.8016, 0.3443, 0.7306], ["O", 0.7881, 1.0, 0.5174], ["Mg", 0.8004, 0.6265, 0.883], ["Mg", 0.7529, 0.7801, 0.9484], ["O", 0.7502, 0.7094, 0.7163], ["O", 0.555, 0.663, 0.639], ["Mg", 0.6048, 0.7218, 0.503], ["O", 0.0753, 0.5194, 0.6857], ["Al", 0.7938, 0.4588, 0.6316], ["O", 0.2135, 0.7158, 0.7329], ["Al", 0.058, 0.4934, 0.781], ["Al", 0.2518, 0.1953, 0.9481], ["Al", 0.0296, 0.2206, 0.7781], ["O", 0.7146, 0.8718, 0.6607], ["Mg", 0.7035, 0.1463, 0.4981], ["O", 0.339, 0.5514, 0.6021], ["O", 0.0615, 0.1832, 0.6134], ["Al", 0.3399, 0.3866, 0.5981], ["O", 0.9635, 0.6867, 0.8636], ["O", 0.7032, 0.3076, 0.5196], ["Mg", 0.6611, 0.7704, 0.7628], ["O", 0.2436, 0.2799, 0.9048], ["O", 0.2104, 0.6163, 0.8861], ["O", 0.8984, 0.3592, 0.6129], ["Mg", 0.028, 0.003, 0.9471], ["O", 0.587, 0.1094, 0.5557], ["Mg", 0.3729, 0.6639, 0.6497], ["Mg", 0.1434, 0.9171, 0.5443], ["O", 0.219, 0.0282, 0.8596], ["O", 0.8173, 0.6027, 0.942], ["O", 0.367, 0.8993, 0.7804], ["Mg", 0.5331, 0.2291, 0.7485], ["Al", 0.7376, 0.5392, 0.5646], ["Al", 0.9915, 0.9688, 0.7547], ["O", 0.1283, 0.5165, 0.8273], ["Al", 0.5951, 0.492, 0.7611], ["O", 0.2085, 0.7384, 0.6478], ["O", 0.4302, 0.7262, 0.4991], ["Al", 0.0921, 0.2475, 0.5653], ["O", 0.3349, 0.5473, 0.6907], ["Mg", 0.2413, 0.7249, 0.9319], ["Mg", 0.4234, 0.1689, 0.6723], ["O", 0.9271, 0.108, 0.7654], ["O", 0.3102, 0.9691, 0.5221], ["Mg", 0.9746, 0.4609, 0.5673], ["O", 0.8907, 0.3439, 0.9731], ["O", 0.4062, 0.5245, 0.8392], ["O", 0.5339, 0.3697, 0.787], ["O", 0.8561, 0.2046, 0.4755], ["Mg", 0.0746, 0.718, 0.4878], ["Mg", 0.56, 0.6236, 0.8371], ["O", 0.6327, 0.1757, 0.9806], ["O", 0.9774, 0.6185, 0.77], ["O", 0.7797, 0.7986, 0.8906], ["O", 0.6019, 0.6907, 0.9694], ["O", 0.4674, 0.8194, 0.7125], ["Al", 0.4174, 0.8814, 0.4982], ["Al", 0.6544, 0.3836, 0.8869], ["Mg", 0.5229, 0.8707, 0.6612], ["Mg", 0.6878, 0.7439, 0.6073], ["Mg", 0.8575, 0.5805, 0.7303], ["Al", 0.2189, 0.6051, 0.5699], ["O", 0.1868, 0.4648, 0.7517], ["O", 0.8403, 0.4965, 0.5293], ["O", 0.764, 0.7689, 0.8092], ["O", 0.2545, 0.5413, 0.5236], ["Al", 0.8323, 0.8199, 0.6911], ["O", 0.13, 0.8705, 0.9226], ["Mg", 0.1969, 0.8385, 0.7775], ["O", 0.7069, 0.1911, 0.7399], ["Mg", 0.9314, 0.741, 0.8078], ["Mg", 0.2414, 0.085, 0.7208], ["O", 0.6257, 0.119, 0.4467]]}, "structure_after_r2scan": {"lattice_angstrom": [[11.355, 0.0, 0.0], [0.0, 11.355, 0.0], [0.0, 0.0, 33.569]], "sites_fractional": [["Ga", 0.9974, 0.0026, 0.4153], ["In", 0.2336, 0.2072, 0.4333], ["Ga", 0.9742, 0.4875, 0.4248], ["In", 0.2908, 0.7955, 0.4163], ["Ga", 0.5176, 0.0189, 0.4203], ["In", 0.7553, 0.2441, 0.4229], ["Ga", 0.524, 0.5244, 0.4283], ["In", 0.7605, 0.7663, 0.4232], ["P", 0.1172, 0.3688, 0.3897], ["P", 0.384, 0.1339, 0.3823], ["P", 0.1183, 0.875, 0.3782], ["P", 0.4013, 0.6343, 0.3812], ["P", 0.6119, 0.3759, 0.3852], ["P", 0.8869, 0.133, 0.3762], ["P", 0.6183, 0.8778, 0.3803], ["P", 0.8834, 0.6278, 0.3799], ["Ga", 0.0064, 0.2566, 0.3386], ["In", 0.2539, 0.0059, 0.3377], ["Ga", 0.0007, 0.7478, 0.3375], ["In", 0.2519, 0.5016, 0.3431], ["Ga", 0.5004, 0.2567, 0.3396], ["In", 0.7519, 0.0018, 0.3374], ["Ga", 0.5059, 0.7533, 0.337], ["In", 0.7459, 0.4985, 0.3397], ["P", 0.1144, 0.125, 0.296], ["P", 0.3856, 0.375, 0.296], ["P", 0.1144, 0.625, 0.296], ["P", 0.3856, 0.875, 0.296], ["P", 0.6144, 0.125, 0.296], ["P", 0.8856, 0.375, 0.296], ["P", 0.6144, 0.625, 0.296], ["P", 0.8856, 0.875, 0.296], ["Ga", 0.0, 0.0, 0.2537], ["In", 0.25, 0.25, 0.2537], ["Ga", 0.0, 0.5, 0.2537], ["In", 0.25, 0.75, 0.2537], ["Ga", 0.5, 0.0, 0.2537], ["In", 0.75, 0.25, 0.2537], ["Ga", 0.5, 0.5, 0.2537], ["In", 0.75, 0.75, 0.2537], ["P", 0.1144, 0.375, 0.2114], ["P", 0.3856, 0.125, 0.2114], ["P", 0.1144, 0.875, 0.2114], ["P", 0.3856, 0.625, 0.2114], ["P", 0.6144, 0.375, 0.2114], ["P", 0.8856, 0.125, 0.2114], ["P", 0.6144, 0.875, 0.2114], ["P", 0.8856, 0.625, 0.2114], ["Ga", 0.0, 0.25, 0.1691], ["In", 0.25, 0.0, 0.1691], ["Ga", 0.0, 0.75, 0.1691], ["In", 0.25, 0.5, 0.1691], ["Ga", 0.5, 0.25, 0.1691], ["In", 0.75, 0.0, 0.1691], ["Ga", 0.5, 0.75, 0.1691], ["In", 0.75, 0.5, 0.1691], ["P", 0.1144, 0.125, 0.1268], ["P", 0.3856, 0.375, 0.1268], ["P", 0.1144, 0.625, 0.1268], ["P", 0.3856, 0.875, 0.1268], ["P", 0.6144, 0.125, 0.1268], ["P", 0.8856, 0.375, 0.1268], ["P", 0.6144, 0.625, 0.1268], ["P", 0.8856, 0.875, 0.1268], ["Ga", 0.9981, 0.0004, 0.0825], ["In", 0.2492, 0.249, 0.0833], ["Ga", 0.9951, 0.502, 0.0825], ["In", 0.245, 0.7541, 0.0849], ["Ga", 0.5032, 0.9956, 0.0887], ["In", 0.7501, 0.2522, 0.0803], ["Ga", 0.5011, 0.4977, 0.0863], ["In", 0.7593, 0.7415, 0.0832], ["P", 0.1124, 0.3745, 0.0397], ["P", 0.3852, 0.1048, 0.0461], ["P", 0.1157, 0.8775, 0.0385], ["P", 0.3808, 0.6183, 0.0467], ["P", 0.6057, 0.3854, 0.0393], ["P", 0.8747, 0.1079, 0.037], ["P", 0.61, 0.8709, 0.047], ["P", 0.8772, 0.6117, 0.0359], ["Ga", 0.9938, 0.243, 0.0002], ["In", 0.292, 0.9566, 0.9991], ["Ga", 0.0036, 0.7427, 0.9982], ["In", 0.2384, 0.5204, 0.0007], ["Ga", 0.4962, 0.2301, 0.0064], ["In", 0.6949, 0.0053, 0.9956], ["Ga", 0.4931, 0.7441, 0.0076], ["In", 0.6814, 0.5254, 0.9822], ["O", 0.0771, 0.5617, 0.5881], ["O", 0.925, 0.2388, 0.6896], ["Al", 0.4677, 0.9282, 0.7456], ["O", 0.321, 0.4941, 0.9471], ["Mg", 0.7358, 0.2711, 0.9522], ["O", 0.7831, 0.4624, 0.6821], ["O", 0.9705, 0.3514, 0.764], ["O", 0.5509, 0.7829, 0.8548], ["O", 0.0128, 0.8494, 0.512], ["O", 0.5023, 0.324, 0.8763], ["O", 0.6826, 0.8954, 0.5897], ["O", 0.1221, 0.1068, 0.5365], ["Mg", 0.945, 0.8235, 0.9013], ["Al", 0.1928, 0.5558, 0.7136], ["Mg", 0.0413, 0.62, 0.6416], ["O", 0.0226, 0.8782, 0.7997], ["O", 0.0298, 0.4623, 0.9084], ["O", 0.4074, 0.9169, 0.4464], ["O", 0.6716, 0.5091, 0.8638], ["O", 0.8876, 0.9103, 0.4423], ["Mg", 0.7959, 0.0919, 0.8785], ["Al", 0.262, 0.578, 0.8375], ["O", 0.8455, 0.4084, 0.4522], ["Mg", 0.0056, 0.1453, 0.4943], ["Mg", 0.7286, 0.0353, 0.7802], ["O", 0.3018, 0.2209, 0.4933], ["O", 0.4076, 0.4873, 0.4657], ["O", 0.4254, 0.0666, 0.7275], ["Al", 0.6583, 0.9622, 0.5446], ["O", 0.3487, 0.8312, 0.8945], ["O", 0.9828, 0.5873, 0.467], ["Mg", 0.6439, 0.5802, 0.6849], ["Al", 0.3282, 0.6106, 0.486], ["O", 0.3171, 0.1173, 0.5828], ["O", 0.781, 0.7504, 0.4882], ["Mg", 0.1977, 0.4344, 0.913], ["Al", 0.2798, 0.1098, 0.5303], ["O", 0.9154, 0.8376, 0.9628], ["Mg", 0.0441, 0.0136, 0.8442], ["O", 0.6111, 0.9217, 0.7636], ["Al", 0.0571, 0.5649, 0.8723], ["O", 0.9419, 0.0038, 0.893], ["Al", 0.4189, 0.4043, 0.6891], ["Mg", 0.3504, 0.3816, 0.5111], ["Mg", 0.3821, 0.7023, 0.755], ["Mg", 0.4568, 0.0126, 0.5933], ["O", 0.6162, 0.3995, 0.9402], ["O", 0.4477, 0.3717, 0.5604], ["O", 0.0999, 0.1534, 0.9683], ["Al", 0.9213, 0.2058, 0.6379], ["Al", 0.698, 0.9893, 0.6326], ["O", 0.9621, 0.7453, 0.6744], ["O", 0.6264, 0.6278, 0.5558], ["O", 0.158, 0.9399, 0.6026], ["O", 0.0947, 0.0931, 0.4483], ["O", 0.3904, 0.2834, 0.7192], ["O", 0.5373, 0.6198, 0.7764], ["Mg", 0.5024, 0.8321, 0.9239], ["O", 0.6431, 0.9161, 0.9456], ["Mg", 0.8306, 0.0956, 0.7068], ["O", 0.9819, 0.2981, 0.533], ["O", 0.202, 0.3316, 0.5762], ["Mg", 0.5945, 0.2769, 0.5632], ["O", 0.1236, 0.9356, 0.7304], ["Al", 0.2444, 0.9419, 0.902], ["O", 0.2818, 0.7048, 0.8111], ["Mg", 0.1214, 0.7996, 0.6924], ["O", 0.5483, 0.4605, 0.7101], ["O", 0.3738, 0.2563, 0.9702], ["Mg", 0.4371, 0.3699, 0.9305], ["O", 0.8646, 0.9221, 0.7229], ["O", 0.3169, 0.2737, 0.8158], ["O", 0.7399, 0.4634, 0.7603], ["O", 0.2604, 0.0934, 0.6643], ["Mg", 0.9393, 0.4879, 0.9548], ["O", 0.5499, 0.035, 0.6443], ["O", 0.1159, 0.6431, 0.9729], ["Al", 0.8427, 0.3354, 0.503], ["O", 0.6438, 0.6075, 0.4534], ["Mg", 0.0582, 0.3386, 0.7088], ["O", 0.6647, 0.4167, 0.5976], ["O", 0.2214, 0.7465, 0.5627], ["O", 0.3827, 0.8136, 0.9735], ["Al", 0.4363, 0.3578, 0.8308], ["O", 0.0597, 0.1767, 0.8258], ["Al", 0.6978, 0.8427, 0.8476], ["Al", 0.1976, 0.0807, 0.6182], ["O", 0.3994, 0.8539, 0.6173], ["Mg", 0.8116, 0.573, 0.4781], ["Mg", 0.3882, 0.8303, 0.8364], ["O", 0.7435, 0.2492, 0.8939], ["O", 0.7277, 0.9944, 0.8374], ["O", 0.8114, 0.0909, 0.6431], ["O", 0.8128, 0.5823, 0.6071], ["Al", 0.8709, 0.8788, 0.4942], ["Mg", 0.2745, 0.3061, 0.7618], ["Mg", 0.2138, 0.193, 0.8522], ["Mg", 0.5122, 0.5314, 0.5901], ["O", 0.4086, 0.3286, 0.6425], ["O", 0.2225, 0.6987, 0.4625], ["O", 0.2864, 0.0368, 0.9419], ["Al", 0.2511, 0.8192, 0.6085], ["O", 0.5633, 0.8858, 0.5142], ["O", 0.1441, 0.2046, 0.7427], ["Mg", 0.793, 0.328, 0.7299], ["O", 0.7885, 0.9897, 0.5184], ["Mg", 0.792, 0.6168, 0.883], ["Mg", 0.7473, 0.7735, 0.9485], ["O", 0.7452, 0.6921, 0.7165], ["O", 0.5509, 0.6457, 0.6391], ["Mg", 0.6039, 0.7119, 0.5033], ["O", 0.073, 0.5025, 0.6853], ["Al", 0.7907, 0.4411, 0.6318], ["O", 0.2082, 0.7003, 0.7323], ["Al", 0.0524, 0.4785, 0.7813], ["Al", 0.2472, 0.1871, 0.9479], ["Al", 0.0231, 0.2065, 0.7775], ["O", 0.7113, 0.8537, 0.6602], ["Mg", 0.7023, 0.1352, 0.4981], ["O", 0.3355, 0.5371, 0.6019], ["O", 0.0582, 0.1661, 0.6132], ["Al", 0.3361, 0.3718, 0.5981], ["O", 0.9564, 0.6744, 0.8641], ["O", 0.7002, 0.2969, 0.5194], ["Mg", 0.6559, 0.7533, 0.7631], ["O", 0.2379, 0.2716, 0.9046], ["O", 0.2037, 0.6059, 0.8859], ["O", 0.8957, 0.3421, 0.6128], ["Mg", 0.023, 0.9947, 0.9465], ["O", 0.5865, 0.0969, 0.5563], ["Mg", 0.3687, 0.6474, 0.6503], ["Mg", 0.1432, 0.9066, 0.5439], ["O", 0.2117, 0.0182, 0.8594], ["O", 0.8096, 0.5935, 0.942], ["O", 0.3609, 0.8834, 0.7802], ["Mg", 0.5265, 0.2112, 0.7492], ["Al", 0.7342, 0.5236, 0.5649], ["Al", 0.9858, 0.9534, 0.7545], ["O", 0.12, 0.5008, 0.8282], ["Al", 0.5891, 0.475, 0.7616], ["O", 0.2057, 0.7238, 0.6471], ["O", 0.4297, 0.7179, 0.4981], ["Al", 0.0883, 0.2347, 0.5659], ["O", 0.3302, 0.5303, 0.6911], ["Mg", 0.2333, 0.7173, 0.931], ["Mg", 0.4203, 0.1518, 0.6727], ["O", 0.9222, 0.0929, 0.7646], ["O", 0.3099, 0.9595, 0.5215], ["Mg", 0.9718, 0.4485, 0.5678], ["O", 0.8844, 0.3339, 0.9735], ["O", 0.3974, 0.508, 0.8395], ["O", 0.5275, 0.3536, 0.7876], ["O", 0.8543, 0.1945, 0.4755], ["Mg", 0.0756, 0.7057, 0.4889], ["Mg", 0.5505, 0.6093, 0.8374], ["O", 0.6288, 0.1688, 0.9816], ["O", 0.9719, 0.6036, 0.7703], ["O", 0.772, 0.7886, 0.8905], ["O", 0.5958, 0.6856, 0.9694], ["O", 0.4607, 0.8028, 0.7122], ["Al", 0.4178, 0.873, 0.4976], ["Al", 0.647, 0.3715, 0.887], ["Mg", 0.5187, 0.8545, 0.6612], ["Mg", 0.6843, 0.7275, 0.6077], ["Mg", 0.8513, 0.5631, 0.7313], ["Al", 0.2171, 0.5914, 0.5696], ["O", 0.1831, 0.4518, 0.7529], ["O", 0.838, 0.4841, 0.5296], ["O", 0.7592, 0.7544, 0.8094], ["O", 0.2543, 0.5297, 0.5228], ["Al", 0.8276, 0.8025, 0.6914], ["O", 0.1237, 0.8625, 0.9221], ["Mg", 0.1908, 0.8227, 0.7771], ["O", 0.7, 0.1744, 0.7394], ["Mg", 0.9262, 0.727, 0.8078], ["Mg", 0.236, 0.0695, 0.7206], ["O", 0.6235, 0.1132, 0.4466]]}, "definitions": "The barrier for holes is the channel's valence edge less the insulator's, and that for electrons is the insulator's conduction edge less the channel's. By our own rule, the glass's valence edge passes over one filled level for every 20 anions, which in oxides usually puts it 0.2 to 0.7 eV under the highest, and with nitrogen can put it further. Its conduction edge passes over up to as many empty levels that are spread over fewer than ten atoms.", "run_times": ["r²SCAN and HSE06 on the channel's crystal in our DFT code (8 atoms): 85 s on 16 vCPUs (Intel Xeon).", "melt, quench and vibrations of the glass with PET-MAD, 6 runs (132 atoms): 1,480 to 3,333 s each on 4 vCPUs (AMD EPYC, Intel Xeon).", "r²SCAN relaxation of the glass in our DFT code, 6 runs (132 atoms): 103 to 296 s each on 16 vCPUs (AMD EPYC).", "levels of the glass in our DFT code, once with HSE06 and twice with dielectric-dependent PBE0, 6 runs (132 atoms): 271 to 443 s each on 16 vCPUs (AMD EPYC).", "melt and quench of the insulator on the channel with PET-MAD, 10 runs (265 atoms): 565 to 5,473 s each on 16 vCPUs (AMD EPYC, Intel Xeon).", "r²SCAN relaxation of the stack in our DFT code, 10 runs (265 atoms): 177 to 570 s each on 16 vCPUs (AMD EPYC, Intel Xeon)."]}